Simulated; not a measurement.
{"formula": "VFe2Rh", "space_group": "P4/mmm", "property": "orbital make-up of the electronic states", "method": {"name": "r²SCAN, with Löwdin's projections of the states", "program": "our DFT code", "known_error": "In our tests on 61 crystals, our DFT code and VASP agreed within 0.05 eV on a centre and 1 point on a share nine times in ten, but another choice of orbitals often changes a share by 10 to 60% of itself, and typically moves a centre by 0.1 eV, or by 0.3 for an early metal's d and 0.7 for a metal's p."}, "notes": ["Our DFT code projects the states on free atoms' orbitals, made orthogonal by Löwdin's method, and our own script averages over energy, so counts and shares are approximate.", "A shell's centre is the mean energy of the middle 80% of its filled states, over all its element's atoms, and its marks are the means around their 10% and 90% points. Its count includes its share of the bonds, so a formally empty shell has one too.", "Energies are from the Fermi level, and states are counted down to −12 eV, or −17 for V 3d. A shell may have gaps between its marks, so its centre is a mean and needn't be a level. Weight in a distant band can pull a mark far out, and the centre too.", "Densities of states are of both spins, and are converged to about 5%, except beside narrow peaks and in dips. Those at the Fermi level are averaged over about 0.1 eV, so beside a steep edge they take in its tail.", "The rest of the states lies in shells that aren't named, such as most elements' outer s, or in no orbital, as between the atoms. Most metals' empty p shells aren't projected on, so their neighbours' counts and shares take in part of that weight.", "The remaining notes are on the crystal's structure and ground state.", "r²SCAN puts the magnetic metals Cr, Fe and Co too low in energy beside many of their compounds, so one that has been made can seem unstable, most of all where that element is among its competing phases.", "r²SCAN can give a metal moments that are too large, or that the real one lacks, and can choose the wrong order."], "values": {"filled_shells": {"V 3d": {"electrons_per_atom": 3.8, "centre_eV": -2.24, "lower_mark_eV": -4.6, "upper_mark_eV": -0.4}, "Fe 3d": {"electrons_per_atom": 6.7, "centre_eV": -2.84, "lower_mark_eV": -4.7, "upper_mark_eV": -0.7}, "Rh 4d": {"electrons_per_atom": 8.4, "centre_eV": -3.13, "lower_mark_eV": -5.0, "upper_mark_eV": -1.1}}, "states_at_the_fermi_level_per_eV_per_atom": 0.73, "mean_states_per_eV_per_atom_in_ranges_from_the_fermi_level": {"−1.5 to 0 eV": 1.08, "−0.3 to 0 eV": 0.85, "0 to 0.3 eV": 0.67, "0 to 1.5 eV": 0.9}, "shares_at_the_fermi_level_percent": {"Fe 3d": 52, "V 3d": 25, "Rh 4d": 13, "the rest": 10}, "states_at_the_fermi_level_per_eV_per_atom_of_its_element": {"V 3d": 0.72, "Fe 3d": 0.76, "Rh 4d": 0.38}}, "structure": {"cell": {"a": 3.703, "c": 3.742}, "sites": [["V", "1a", 0, 0, 0], ["Fe", "2e", 0, 0.5, 0.5], ["Rh", "1c", 0.5, 0.5, 0]], "relaxed_in": "r²SCAN", "starting_structure": "a calculated one from the Alexandria database"}, "ground_state": {"method": "r²SCAN", "program": "our DFT code", "energy_above_hull_meV_per_atom": 60, "magnetic_order": "ferrimagnetic"}, "notes_on_the_results": {"notes": ["Within 1.5 eV of the Fermi level the density of states, per eV and atom and averaged over about 0.1 eV, is highest (1.86) at +1.45 eV. Within 1.5 eV of the Fermi level it is lowest (0.56) at +0.55 eV."]}, "run_times": {"this_property": ["Our DFT code, r²SCAN single point with density of states (4 atoms, 10×10×10 k-mesh, 18×18×18 k-mesh for the density of states, spin-polarised): 62 s on 4 vCPUs (AMD EPYC)."]}}